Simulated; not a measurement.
{"formula": "TlBaSBr", "space_group": "R3m", "property": "relaxed structure and formation energy", "method": {"name": "r²SCAN+rVV10", "program": "our DFT code", "known_error": "On layered crystals in our tests, it missed measured formation enthalpies by 0.08 eV per atom and volumes by 1.9% on average. Its competing phases and elements may have used any of our builds. Put on one zero, their energies agreed within 0.13 meV per atom in nine of ten, but about one magnetic run in fifty ended in another state."}, "notes": ["A learned potential took the relaxation's first steps, and DFT finished it. No distortion of lower symmetry was looked for, except any that an order of spins or orbitals brings, so the crystal may be unstable against one.", "The values with spin–orbit coupling rest on a further run, with no atom moved. All the others leave it out. In our tests on six compounds, our DFT code and VASP differed by 0.01 eV per atom on average in the coupling's effect on the formation energy.", "The hull is built from a list of measured and predicted phases of these elements, in the same method. Most of those were relaxed by a learned potential and then loosely by DFT, which in a few left the potential's cell as it was.", "Without spin–orbit coupling, which lowers free atoms of Tl, Pb, Bi and Po, the cohesive energy is too high.", "Our list of phases has no other structure of this formula, so none was compared.", "Without spin–orbit coupling, the gap in r²SCAN+rVV10 of a halide of Tl or Pb is typically about 10% too narrow.", "With spin–orbit coupling a gap in r²SCAN+rVV10 is usually too narrow, so it needn't be nearer the real one than the gap without."], "values": {"formation_energy_eV_per_atom": -1.665, "energy_above_hull_meV_per_atom": 63, "cohesive_energy_eV_per_atom": 3.95, "band_gap_eV": 3.02, "gap_is_direct": true, "least_direct_gap_eV": 3.02, "density_g_per_cm3": 5.38, "volume_Å3_per_atom": 35.04, "magnetic_order": "none", "formation_energy_with_spin_orbit_eV_per_atom": -1.627, "band_gap_with_spin_orbit_eV": 2.86, "least_direct_gap_with_spin_orbit_eV": 2.86, "dimensions_of_bonding": 2, "is_polar": true, "nearest_neighbours_Å": {"Ba–S": 3.08, "Tl–S": 3.12, "Ba–Br": 3.27}, "neighbours": {"Tl": "3 S at 3.12 Å [TlS₃ trigonal pyramid]", "Ba": "3 S at 3.08 Å and 3 Br at 3.27 Å [BaS₃Br₃ octahedron, angles 88 to 94°]", "S": "3 Ba at 3.08 Å and 3 Tl at 3.12 Å", "Br": "3 Ba at 3.27 Å"}, "lowest_mixture_of_other_formulas": [{"formula": "BaBr2", "space_group": "Pnma", "share_of_atoms": 0.375, "formation_energy_eV_per_atom": -2.556, "structure_is_from": "the Materials Project"}, {"formula": "Tl2S", "space_group": "P3", "share_of_atoms": 0.375, "formation_energy_eV_per_atom": -0.418, "structure_is_from": "the Materials Project"}, {"formula": "BaS", "space_group": "Fm-3m", "share_of_atoms": 0.25, "formation_energy_eV_per_atom": -2.448, "structure_is_from": "the Materials Project"}], "energy_above_that_mixture_meV_per_atom": 63}, "structure": {"cell": {"a": 4.519, "c": 23.769}, "sites": [["Tl", "3a", 0, 0, 0], ["Ba", "3a", 0, 0, 0.1921], ["S", "3a", 0, 0, 0.5944], ["Br", "3a", 0, 0, 0.776]], "relaxed_in": "r²SCAN+rVV10", "before_relaxation": {"source": "a calculated one from the Alexandria database", "space_group": "R3m", "cell": {"a": 4.595, "c": 24.549}, "sites": [["Tl", "3a", 0, 0, 0], ["Ba", "3a", 0, 0, 0.1959], ["S", "3a", 0, 0, 0.5964], ["Br", "3a", 0, 0, 0.7824]]}}, "notes_on_the_results": {"notes": ["Through its 3 S, Tl shares edges with 3 Ba, and corners with 6 Tl (Tl–S–Tl 93°) and 3 Ba. Through its 3 S and 3 Br, Ba shares edges with 3 Tl and 6 Ba, and corners with 3 Tl.", "The strongest bonds, judged by their lengths, form layers, and the shortest contact between those is Tl–Br at 3.68 Å.", "The formation energy is relative to hcp Tl, bcc Ba, orthorhombic S₈ and solid Br₂.", "No moments survive from a start with parallel spins.", "The band gap is direct, at the zone-boundary point k = (0, 0, 1.5). Here k is in the reciprocal axes of the conventional cell."]}, "run_times": {"relaxation_and_ground_state": ["The learned potential PET-MAD, first guess at the structure, which DFT may not use (4 atoms): 9 s on 4 vCPUs (AMD EPYC).", "Our DFT code, r²SCAN+rVV10 single point, 2 runs (4 atoms): 3 s (49 k-points) and 13 s (64 k-points, spin-polarised) on 4 vCPUs (Intel Xeon).", "Our DFT code, r²SCAN+rVV10 relaxation, 2 runs (4 atoms): 8 s (256 k-points, 2 steps) and 18 s (64 k-points, 7 steps) on 4 vCPUs (Intel Xeon).", "Our DFT code, r²SCAN+rVV10 single point with band energies, 2 runs (4 atoms, 64 k-points): 9 s (bands at 50 k-points) and 9 s (bands at 3 k-points) on 4 vCPUs (Intel Xeon).", "Our DFT code, r²SCAN+rVV10+SOC single point with band energies (4 atoms, 49 k-points, bands at 9 k-points): 6 s on 4 vCPUs (Intel Xeon).", "Our DFT code, r²SCAN+rVV10+SOC single point with band energies (4 atoms, 49 k-points, with a search for the band edges over many further k-points): 4 s on 16 vCPUs (AMD EPYC).", "Together these used 6.1 vCPU-minutes."]}}